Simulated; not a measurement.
{"formula": "Eu2Cu6P5", "space_group": "I4/mmm", "property": "magnetic ordering temperature, exchange couplings and magnons", "method": {"name": "r²SCAN+U (U = 5.4 eV on Eu) linear response, with a classical Monte Carlo", "program": "The DFT code and UppASD 6.0.2"}, "notes": ["These values belong to the calculated collinear order, which may well not be the real one, and another order would have others.", "The spins are turned slightly, with all the electrons free to relax, and the energy is mapped on E = −Σ J e·e over pairs of unit vectors, so a positive J favours parallel spins.", "The model leaves out anisotropy, which can hold a collinear order against a small gain.", "The Curie–Weiss temperature is much rougher than an ordering temperature, and can have the wrong sign where couplings compete.", "A coupling's neighbours are the number of such pairs that an atom of its first site has, on average.", "The remaining notes are on the crystal's structure and ground state.", "r²SCAN puts Eu's filled 4f levels too high, which narrows the gap of a compound of divalent Eu or closes it, and its volume can be 5% too small. It also binds trivalent Eu too weakly, by about 0.6 eV for each Eu atom beyond its usual error, in our test against measurement.", "r²SCAN can choose the wrong magnetic order in a metal."], "caution": "Some of these results are doubtful; see the notes after them.", "structure": {"cell": {"a": 4.02, "c": 24.631}, "sites": [["Eu", "4e", 0, 0, 0.1487], ["Cu", "4d", 0, 0.5, 0.25], ["Cu", "8g", 0, 0.5, 0.0523], ["P", "2a", 0, 0, 0], ["P", "4e", 0, 0, 0.302], ["P", "4e", 0, 0, 0.3953]], "relaxed_in": "r²SCAN", "starting_structure": "a measured one from the Crystallography Open Database"}, "values": {"curie_temperature_K": null, "mean_field_temperature_K": null, "curie_weiss_temperature_K": 34, "model_keeps_the_order": false, "magnon_bandwidth_meV": null, "mean_spins_with_what_they_induce_μB": {"Eu": 6.94}, "chief_couplings": [{"pair": "Eu–Eu", "distance_Å": 4.02, "neighbours": 4, "J_meV": 1.72}, {"pair": "Eu–Eu", "distance_Å": 5.69, "neighbours": 4, "J_meV": 0.06}, {"pair": "Eu–Eu", "distance_Å": 5.75, "neighbours": 4, "J_meV": 0.38}, {"pair": "Eu–Eu", "distance_Å": 7.32, "neighbours": 1, "J_meV": 0.34}, {"pair": "Eu–Eu", "distance_Å": 8.04, "neighbours": 4, "J_meV": 0.22}, {"pair": "Eu–Eu", "distance_Å": 9.88, "neighbours": 4, "J_meV": -0.15}]}, "ground_state": {"method": "r²SCAN", "program": "dft", "energy_above_hull_meV_per_atom": 0, "magnetic_order": "ferromagnetic", "kind_of_order_is_decided_in_this_method": false}, "notes_on_the_results": {"notes": ["Europium's couplings are weak, so they can be sensitive to the PAW data, to the U, and to the orbitals on which that acts, which here are orthogonalised pseudo-atomic ones.", "In this calculation it is a metal.", "All of one atom's couplings add up to: Eu +8.74 meV. The model fades them out between 12 and 24 Å, and each sum is of the faded ones, though the chief couplings are given whole.", "Cooled in UppASD, the model ends in a spiral with a period of about 44 Å, 0.16 meV per spin below this order. That gain is 3.5% of the cooled state's energy. In that state the Eu–Eu pairs at 4.02 Å that are parallel in this order have a mean cosine of +0.92, and the Eu–Eu pairs at 8.04 Å that are parallel in this order have a mean cosine of +0.71.", "In a classical Monte Carlo (UppASD) the cooled state orders at 20 K, against 35 K in mean field. Since that state isn't the collinear order that was calculated, neither of its temperatures is given as a value. Couplings from small turns may not hold so far from the calculated order, so they suggest only that turning some spins would lower it.", "The response is on a k-mesh of 576 points, with a smearing of 0.1 eV.", "A metal's distant couplings converge slowly. In our test on 142 metals of up to 16 atoms, by the force theorem, a k-mesh 1.5 times as fine, with the couplings faded out by 36 Å, changed the mean-field temperature by a median 1%. It changed those stiffnesses and magnon speeds that we would give as values by a median 3%, and one in ten by over 14%, and it reversed the order's stability against small turns in 9 of the metals.", "The remaining notes are on the crystal's structure and ground state.", "The magnetic order is undecided, since the lowest states are too close to rank with confidence."]}, "run_times": {"this_property": ["r²SCAN+U single point (13 atoms, 100 k-points, spin-polarised, light settings): 16 s on 4 vCPUs (AMD EPYC).", "r²SCAN+U single point with exchange couplings (13 atoms, 576 k-points, spin-polarised): 22 min on 8 vCPUs (Intel Xeon).", "UppASD, classical Heisenberg Monte Carlo temperature scan with the model's ground state (2 spins and 570 couplings per cell, supercells of some thousands of spins): 7.5 min on 2 vCPUs (AMD EPYC).", "Together these used 3.2 vCPU-hours."]}}